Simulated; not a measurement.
{"formula": "CoAs3", "space_group": "Im-3", "property": "the elastic constants, and the bulk, shear and Young's moduli", "method": {"name": "small strains, starting from the crystal as relaxed in revTPSS", "program": "VASP 6.6.1", "run_in": "revTPSS", "as_run": ["VASP strained the relaxed crystal, in revTPSS."], "in_general": "The cell is strained slightly along each independent direction, its atoms are relaxed, and the elastic constants are read from the stresses, in the ground state's own method and magnetic order. The moduli are Hill's means for a dense polycrystal at 0 K. They say how a perfect crystal gives at first, and nothing of when it yields or breaks. Our DFT code, VASP or ABINIT gives the forces and stresses, and our own scripts fit the constants to them. Outside our DFT code they also relax the atoms, and they correct VASP's stress for its cutoff."}, "notes": ["VASP strained the relaxed crystal, in revTPSS."], "values": {"bulk_modulus_in_GPa": 123, "shear_modulus_in_GPa": 91, "Young's_modulus_in_GPa": 220}, "structure": {"cell": {"a": 8.164}, "sites": [["Co", "8c", 0.25, 0.25, 0.25], ["As", "24g", 0, 0.152, 0.3418]], "relaxed_in": "revTPSS", "starting_structure": "a measured one from the Crystallography Open Database"}, "notes_on_the_results": {"notes": ["Elastic constants in GPa (atoms relaxed under strains of about 2%): C₁₁ = 266, C₁₂ = 51.5, C₄₄ = 82.1.", "A polycrystal, by Hill's mean: bulk modulus 123 GPa, shear modulus 91.3 GPa, Young's modulus 220 GPa, Poisson's ratio 0.20."]}, "run_times": {"this_calculation": ["The learned potential PET-OMat, finite-difference Hessian to precondition DFT's relaxation, 2 runs (16 atoms): 12 to 13 s each on 4 vCPUs (AMD EPYC).", "VASP, revTPSS relaxation in a fixed cell for the elastic constants, 2 runs (16 atoms, 8×8×8 k-mesh, 3 steps): 46 min each on 32 vCPUs.", "Together these used 49 vCPU-hours."]}}